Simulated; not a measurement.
{"formula": "Ba3AlS5", "space_group": "I4/mcm", "property": "electric field gradients and quadrupole couplings", "method": {"name": "r²SCAN+rVV10", "program": "dft", "known_error": "In our tests on 74 crystals, none a known magnet or with a U, 83 quadrupole couplings lay typically 10% from the measured ones, but small ones can be far off, and in four salts with nearly degenerate d orbitals Fe's Mössbauer splittings were mostly 1.6 to 3 times too large."}, "notes": ["The gradients are for atoms at rest. Vzz is the tensor's principal value of largest size. A coupling is the size of eQVzz/h, for the isotope's tabulated quadrupole moment Q (Stone, IAEA, INDC(NDS)-0833, 2021). A site's number counts its element's sites in the structure's order.", "The gradients are those of the magnetic state, whose order, uneven filling of the orbitals or slight distortion can give a site a gradient or an asymmetry that the structure's symmetry forbids. Where it makes a site's atoms differ, the largest is given. An NQR line leaves out the hyperfine field of that order, which would split it.", "The remaining notes are on the crystal's structure and ground state.", "r²SCAN+rVV10 can give a metal moments that are too large, or that the real one lacks, and can choose the wrong order."], "caution": "Some of these results are doubtful; see the notes after them.", "structure": {"cell": {"a": 8.384, "c": 13.736}, "sites": [["Ba", "4a", 0, 0, 0.25], ["Ba", "8h", 0.1606, 0.6606, 0], ["Al", "4b", 0, 0.5, 0.25], ["S", "4c", 0, 0, 0], ["S", "16l", 0.1481, 0.6481, 0.35]], "relaxed_in": "r²SCAN+rVV10", "starting_structure": "a calculated one from the Alexandria database"}, "values": {"sites": {"Ba1": {"Vzz_1e21_V_per_m2": -1.63, "asymmetry": 0.0, "isotope": "137Ba", "quadrupole_coupling_size_MHz": 9.31, "highest_NQR_line_MHz": 4.65}, "Ba2": {"Vzz_1e21_V_per_m2": -4.08, "asymmetry": 0.2, "isotope": "137Ba", "quadrupole_coupling_size_MHz": 23.3, "highest_NQR_line_MHz": 11.7}, "Al": {"Vzz_1e21_V_per_m2": -0.65, "asymmetry": 0.0, "Vzz_axis": "along c", "isotope": "27Al", "quadrupole_coupling_size_MHz": 2.3, "highest_NQR_line_MHz": 0.691}, "S1": {"Vzz_1e21_V_per_m2": -1.22, "asymmetry": 0.0, "isotope": "33S", "quadrupole_coupling_size_MHz": 2.05, "highest_NQR_line_MHz": 1.02}, "S2": {"Vzz_1e21_V_per_m2": 1.78, "asymmetry": 0.89, "isotope": "33S", "quadrupole_coupling_size_MHz": 2.99, "highest_NQR_line_MHz": 1.68}}}, "ground_state": {"method": "r²SCAN+rVV10", "program": "dft", "energy_above_hull_meV_per_atom": 88, "magnetic_order": "ferromagnetic"}, "notes_on_the_results": {"notes": ["By Löwdin's projections, Al's p orbital along the axis of Vzz holds 0.58 electrons, and the two across it 0.57 each on average. These counts move charge from anions to cations, so they compare only between sites with like neighbours, and to about 0.03 electron. In our tests an imbalance of under 0.2 electron followed the gradient poorly.", "At Ba1, Ba2, S1 and S2, a coarser mesh of k-points may change the gradient by up to a quarter, or by 0.04 × 10²¹ V/m² where it is small.", "Where the asymmetry is near 1, Vzz's sign and axis say little."]}, "run_times": {"this_property": ["r²SCAN+rVV10 single point with electric field gradients, 2 runs (18 atoms, spin-polarised): 32 s (200 k-points) and 46 s (432 k-points) on 16 vCPUs (AMD EPYC).", "r²SCAN+rVV10 single point (18 atoms, 200 k-points, spin-polarised): 56 s on 16 vCPUs (Intel Xeon).", "Together these used 36 vCPU-minutes."]}}